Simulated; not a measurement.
{"fragment": "Ti(CH3)Cl3", "formula": "TiCH3Cl3", "covered_by": "Al*, 24 in the cell, or 17.1 a nm²", "face": "Al₃Ti(110)", "about": "Part of a network of reactions for the thermal atomic layer deposition of Al3Ti on itself. The slab was cut from the crystal at rev-vdW-DF2's lattice (a = 3.833, c = 8.610 Å), and is 8.1 Å thick, with its lowest 57% of atoms held and Al outermost. In rev-vdW-DF2 it had the lowest surface energy of 23 endings of 9 low-index faces that aren't polar, each in its smallest cell, at chemical potentials midway between those of the film's equilibria with its two neighbouring solids. In rev-vdW-DF2's tests of this slab with Cl, CO and an adatom, a finer k-mesh than the energies' moved an energy of adsorption by up to 0.03 eV (1.9%), a wider cell (where the site was the same) by 0.007 eV (0.5%), and more held layers by 0.07 eV (4.5%), where the percentages are of those energies' mean size.", "method": "Plane-wave PAW DFT in our DFT code. rev-vdW-DF2 made the structures and vibrations, from starts that learned potentials proposed, and r²SCAN+rVV10, optB88-vdW and RPBE are single points on those structures. optB88-vdW is close kin to rev-vdW-DF2, so their agreement shows little. RPBE has no dispersion, so it binds large fragments too weakly, to the slab and to each other. A star marks what is adsorbed. Energies are electronic, with no zero-point energy unless they say so. PET-MAD ran with D3 dispersion. The slab is Al66Ti18, with its lowest 48 atoms held, in a cell of 1.40 nm² by 30 Å, with a dipole correction. Its k-mesh is 2×2 shifted for structures and 3×3 shifted for energies, which are extrapolated from a Gaussian smearing of 0.2 eV. Each energy had a search for lower electronic states. rev-vdW-DF2's also tested for a magnet, and the other methods have spin only where it found one. In a bond or a structure the slab's atoms are marked (s) and the layer's (l), and z is from the slab's highest atom under the layer alone. Atoms count as bonded within 1.22 times the sum of their covalent radii plus 0.1 Å, and hollows of different stacking aren't told apart. Wavenumbers are with the slab held still, so by the reduced mass the stretch of a bond to one of its atoms is too low, by up to about half where that atom is much the lighter. The layer is held still too, so the stretch of a heavy atom's bond to one of its light atoms can be several times too low. The layer serves as the surface. Its atoms stay near their places in the lowest arrangement found in which all touch the slab, and none of the slab's moves by over about 1.8 Å. Each energy is taken against that layer alone. Whatever the equation names is added to the whole layer. Whether such a layer would form, or last at a process's temperature, isn't tested here.", "the_layer_alone_in_rev-vdW-DF2": {"copies_by_their_bonds": {"Al to 1 Al": 12, "Al to 5 Al": 6, "Al to 4 Al and 1 Ti": 6}, "contacts_of_bonding_length_between_copies": {"Al–Al": 72}}, "known_errors": ["Against 9 binding energies of H, O and small molecules on Ru, Rh and Ir, derived from measurements, the mean absolute error was 0.33 eV (29% of the mean size) in rev-vdW-DF2, 0.49 (43%) in r²SCAN+rVV10, 0.33 (29%) in optB88-vdW and 0.29 (25%) in RPBE. In rev-vdW-DF2, all of them were too strong. RPBE's error is mostly that of NH₃ and two alkanes, which it binds too weakly or not at all. In rev-vdW-DF2, 7 differences between them of over 0.2 eV (0.61 on average) were 25% off, and 100% had the right sign. So rev-vdW-DF2 missed our pass mark (0.2 eV and 25%, with differences under 50% off and 85% right in sign). Trends between faces are barely tested. No measured case had a halogen, a precursor or a large ligand, or was on Mo or a compound.", "In all 26 whole reactions that were checked against tabulated enthalpies (of metal halides, carbonyls and RuO₄), all four methods put the way from the gaseous precursor to the film too far uphill, by a mean 1.6 to 1.9 eV a molecule (47% to 57% of the mean size). Their spread doesn't show this error, and how it's shared among the steps is unknown.", "That check is of clean faces. Among spectators only two values were checked, water's binding among O on Ru and CO's barrier to burning among O on Rh (with 0.44 of a layer, against the measured 0.5), and the mean absolute error was 0.18 eV (20% of the mean size) in rev-vdW-DF2, 0.33 (37%) in r²SCAN+rVV10, 0.18 (21%) in optB88-vdW and 0.27 (30%) in RPBE. These are too few for a pass.", "A lower arrangement may exist. A fragment that is no step's reactant has seldom had such a start.", "Of 161 random states and tops on covered faces, a search twice as long from another seed found one lower by over 0.1 eV for 29 (18%), by 1.12 eV at most, and only a higher one for 25. It found one for 1 of the 2 that had none.", "In 14 random cases with no spin in the narrower cells, VASP's r²SCAN+rVV10 gave the saddles' heights over their two ends within 0.008 eV of this program's on average (1.0% of their mean size), and 0.04 eV at worst."], "search": "The learned potential PET-MAD relaxed 112 starts, and then 96 changes to the lowest. The starts brought the free molecule down onto the layer, so a lower form may lie behind a barrier. Another learned potential relaxed the lowest again, with more starts. DFT relaxed 5 of the proposed structures.", "reaction": "Ti(CH3)Cl3(g) → Ti(CH3)Cl3*", "its_energy_eV": {"covered": {"rev-vdW-DF2": -0.47, "r²SCAN+rVV10": -0.43, "optB88-vdW": -0.59, "RPBE": 0.22, "range": "0.81 eV, 189% of their mean size (0.16 eV without RPBE)", "signs": "differ, but only by RPBE's"}, "clean": {"rev-vdW-DF2": -2.25, "r²SCAN+rVV10": -2.34, "optB88-vdW": -2.25, "RPBE": -0.92}}, "rise_from_the_clean_face_eV": {"rev-vdW-DF2": 1.77, "r²SCAN+rVV10": 1.91, "optB88-vdW": 1.66, "RPBE": 1.14, "range": "0.77 eV, 48% of their mean size (0.25 eV without RPBE)", "signs": "agree"}, "in_rev-vdW-DF2": {"bonded": "no bond to the slab", "bonded_on_the_clean_face": "Ti to 4 Al and 1 Ti; C to 1 Al; Cl to 1 Al (×3)", "bonds_to_the_slab_Å": "none, and the nearest contact is 3.58 Å", "own_bonds_Å": {"Ti1–C2": 2.05, "C2–H3": 1.1, "C2–H4": 1.1, "C2–H5": 1.1, "Ti1–Cl6": 2.22, "Ti1–Cl7": 2.22, "Ti1–Cl8": 2.21}, "bader_charge_e": -0.27, "bader_charges_e": {"Ti1": 1.84, "C2": -0.42, "H3": 0.03, "H4": 0.03, "H5": 0.03, "Cl6": -0.59, "Cl7": -0.59, "Cl8": -0.57}, "work_function_eV": {"the_layer_alone": 4.32, "with_it": 4.24}, "wavenumbers_cm-1": "15 19 25 34 40 43 88 93 99 141 144 159 334 418 427 496 506 536 1095 1355 1356 2921 3016 3020", "structure_Å": "Ti1 0.00 0.00 6.46; C2 0.03 0.40 8.46; H3 -0.87 -0.03 8.93; H4 0.04 1.49 8.61; H5 0.93 -0.05 8.90; Cl6 -1.82 1.00 5.70; Cl7 1.83 0.98 5.66; Cl8 -0.02 -2.21 6.32"}, "notes": ["Ti(CH3)Cl3* is bound differently on the clean face (Ti to 4 Al and 1 Ti; C to 1 Al; Cl to 1 Al (×3)), so the two faces' values are of unlike states."], "run_times": ["a search for a fragment's layers with the learned potential PET-MAD (114 atoms): 1,811 s on 16 vCPUs (AMD EPYC).", "anneals by molecular dynamics, and relaxations with a learned potential, and not DFT (108 atoms): 63 s on one shared H100.", "relaxations with a learned potential, and not DFT, 2 runs (108 to 116 atoms): 2 to 12 s each on one shared H100.", "rev-vdW-DF2 relaxation of a slab in our DFT code, 8 runs (108 to 116 atoms): 74 to 684 s each on 16 vCPUs (AMD EPYC, Intel Xeon).", "rev-vdW-DF2 single point on a slab in our DFT code, with a search for lower electronic states, 4 runs (108 to 116 atoms): 25 to 758 s each on 16 vCPUs (AMD EPYC, Intel Xeon).", "a search for a fragment's poses with the learned potential PET-MAD (116 atoms): 839 s on 16 vCPUs (AMD EPYC).", "r²SCAN+rVV10 single point on a slab in our DFT code, with a search for lower electronic states, 2 runs (108 to 116 atoms): 122 to 242 s each on 16 vCPUs (AMD EPYC, Intel Xeon).", "optB88-vdW single point on a slab in our DFT code, with a search for lower electronic states, 2 runs (108 to 116 atoms): 70 to 81 s each on 16 vCPUs (AMD EPYC, Intel Xeon).", "RPBE single point on a slab in our DFT code, with a search for lower electronic states, 2 runs (108 to 116 atoms): 45 to 51 s each on 16 vCPUs (AMD EPYC, Intel Xeon).", "rev-vdW-DF2 force constants of an adsorbate by finite differences in our DFT code, 2 runs (116 atoms): 378 to 1,227 s each on 16 vCPUs (AMD EPYC, Intel Xeon)."]}